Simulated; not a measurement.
{"formula": "C10H14B2Cl4MnN2O4", "space_group": "P-1", "property": "magnetic ordering temperature, exchange couplings and magnons", "method": {"name": "r²SCAN+rVV10 fit to collinear orders' energies, with a classical Monte Carlo", "program": "The DFT code and UppASD 6.0.2", "known_error": "On insulators in our tests, it came within a quarter of the measured ordering temperature for 8 of 17, and was mostly too high."}, "notes": ["These values belong to the calculated collinear order, which may well not be the real one, and another order would have others.", "The couplings are from the energies of collinear orders, with the relaxed crystal held. 12 runs were made, in cells of up to 148 atoms. The k-meshes have 8 to 20 points.", "The Curie–Weiss temperature is much rougher than an ordering temperature, and can have the wrong sign where couplings compete.", "With the same couplings, quantum spins S would have mean-field and Curie–Weiss temperatures (S + 1)/S times as large as these classical ones.", "For Cr, Mn, Fe and Ni, r²SCAN's couplings are about 1.2 to 2.2 times too strong (judging by Alaei et al., arXiv:2504.15764). Classical spins order too low, which partly hides that in the temperature.", "The remaining notes are on the crystal's structure and ground state.", "Without a U, the gap in r²SCAN+rVV10 of a compound with moments on an open d shell can be several times too narrow.", "r²SCAN+rVV10 can choose the wrong magnetic order, or give one to a crystal that really has none."], "caution": "Some of these results are doubtful; see the notes after them.", "structure": {"cell": {"a": 3.678, "b": 7.844, "c": 13.992, "alpha": 84.79, "beta": 81.95, "gamma": 79.9}, "sites": [["N", "2i", 0.4796, 0.3816, 0.7826], ["H", "2i", 0.0509, 0.0438, 0.309], ["H", "2i", 0.1118, 0.1102, 0.5451], ["H", "2i", 0.3057, 0.5137, 0.4508], ["H", "2i", 0.325, 0.2258, 0.2009], ["H", "2i", 0.4069, 0.2774, 0.827], ["H", "2i", 0.5075, 0.7559, 0.3369], ["H", "2i", 0.4759, 0.5213, 0.9006], ["Mn", "1a", 0, 0, 0], ["B", "2i", 0.1855, 0.1925, 0.4078], ["C", "2i", 0.303, 0.3469, 0.3361], ["C", "2i", 0.356, 0.499, 0.3738], ["C", "2i", 0.3605, 0.3386, 0.2357], ["C", "2i", 0.4639, 0.6345, 0.3131], ["C", "2i", 0.4725, 0.4767, 0.1774], ["O", "2i", 0.0682, 0.0524, 0.3782], ["O", "2i", 0.2005, 0.2055, 0.5029], ["Cl", "2i", 0.0913, 0.0398, 0.8148], ["Cl", "2i", 0.397, 0.2248, 0.0029]], "relaxed_in": "r²SCAN+rVV10", "starting_structure": "a measured one from the Crystallography Open Database"}, "values": {"neel_temperature_K": null}, "ground_state": {"method": "r²SCAN+rVV10", "program": "dft", "energy_above_hull_meV_per_atom": 183, "magnetic_order": "antiferromagnetic"}, "notes_on_the_results": {"notes": ["The fit is too poor for any of the figures below to be given as a value. Such a misfit comes from couplings of more than two spins, from orbitals that are filled differently in different orders, or from longer couplings than could be fitted.", "They are fitted to E = −Σ J e·e over pairs of unit vectors, so a positive J favours parallel spins. There are 3 couplings, out to 14.0 Å, which take in those of longer bonds. Of the couplings, 2 are too small to tell from none, and taken as none. The fit has no separate term for one bond within that reach. The fit misses the energies by 0.24 meV per spin, where those energies span 1.1 meV per spin. The spins are Mn 5.0 μB, by the orders' net moments.", "The chief couplings in meV, each with the first atom's number of such neighbours and how their spins lie: Mn–Mn −0.37 (2 at 3.68 Å, half opposed).", "All of one atom's couplings add up to: Mn 0.00 meV. In such a sum each counts as positive where it favours this order. In the model, parallel spins lie 0.37 meV per spin above this order, with the structure held.", "Cooled in UppASD, the model ends in a spiral or canted state, 0.37 meV per spin below this order. In that state the Mn–Mn pairs at 3.68 Å that are parallel in this order have a mean cosine of −1.00. The gain is under twice what the fit misses its own energies by, so it doesn't show which state is really lower.", "In a classical Monte Carlo (UppASD) the cooled state orders at 0.08 K, against 2.9 K in mean field. That state isn't the collinear order that was calculated. Its couplings of over a twentieth of the strongest join the spins only into chains. The Monte Carlo's figure then rests on what little holds the order together, and on the shape of the sample that was simulated, so it isn't given as a value. Whether and where the real crystal orders would also depend on quantum fluctuations and on the anisotropy, which is left out. The Curie–Weiss temperature is −2.9 K."]}, "run_times": {"this_property": ["r²SCAN+rVV10 single point, 12 runs (spin-polarised): from 12 s (74 atoms, 12 k-points) to 44 s (148 atoms, 8 k-points) on 16 vCPUs (AMD EPYC), summing to 4.5 min.", "UppASD, classical Heisenberg Monte Carlo temperature scan with the model's ground state (4 spins and 4 couplings per cell, supercells of some thousands of spins): 93 s on 16 vCPUs (AMD EPYC).", "Together these used 96 vCPU-minutes."]}}